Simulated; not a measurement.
{"formula": "CaPtIrO6", "space_group": "P-31c", "property": "band gap and magnetic moments under pressure", "method": {"name": "r²SCAN, from cells of slightly less and more volume with the shape and atoms relaxed, at 0 K", "program": "dft", "known_error": "In our tests of r²SCAN on nine mostly stiff crystals without moments, the gap's dE/d ln V was on average 1.0 eV from the measured one and its dE/dP 7 meV per GPa, though a soft crystal's error per GPa can be many times that, and those tests say nothing of a magnet's slopes."}, "notes": ["The slopes leave out spin–orbit coupling, which can change them.", "The remaining notes are on the crystal's structure and ground state.", "The magnetic orders were compared without spin–orbit coupling, which is strong on Ir, and can change which is lowest.", "r²SCAN can choose the wrong magnetic order, or give one to a crystal that really has none."], "caution": "Some of these results are doubtful; see the notes after them.", "structure": {"cell": {"a": 5.213, "c": 9.876}, "sites": [["Ca", "2b", 0, 0, 0], ["Pt", "2c", "1/3", "2/3", 0.25], ["Ir", "2d", "2/3", "1/3", 0.25], ["O", "12i", 0.0083, 0.3682, 0.6434]], "relaxed_in": "r²SCAN", "starting_structure": "a calculated one from the Alexandria database"}, "values": {"gap_slope_with_pressure_meV_per_GPa": -1.7, "gap_slope_with_log_volume_eV": 0.17, "least_direct_gap_slope_with_log_volume_eV": 0.05, "log_moment_slope_with_log_volume": 0.19, "hydrostatic_bulk_modulus_GPa": 97.5}, "ground_state": {"method": "r²SCAN", "program": "dft", "energy_above_hull_meV_per_atom": 11, "band_gap_eV": 0.59, "band_gap_with_spin_orbit_eV": 0.52, "magnetic_order": "antiferromagnetic"}, "notes_on_the_results": {"notes": ["With 2% less and more volume (steps of 0.02 in ln V), and the shape and atoms relaxed, in the same magnetic order, the pressure changes by +2.03 and −1.87 GPa, which is a bulk modulus of 97.5 GPa. Each 1% of volume changes a by 0.11% and c by 0.78%.", "The r²SCAN gap changes by −4 meV when squeezed and by +3 meV when stretched, so dE/d ln V is 0.17 eV and dE/dP is −1.7 meV per GPa.", "The least direct gap changes by −1 meV when squeezed and by +1 meV when stretched, so its dE/d ln V is 0.05 eV and its dE/dP is −0.6 meV per GPa.", "The integral of the spin density's size, which is 0.33 μB per atom, changes by −0.41% when squeezed and by +0.36% when stretched, so d ln m/d ln V is 0.19.", "A slope of under 1 eV in the volume is within the method's error, so even its sign is unsure.", "The remaining notes are on the crystal's structure and ground state.", "Without a U, the gap in r²SCAN of a compound with moments on an open d shell can be several times too narrow."]}, "run_times": {"this_property": ["r²SCAN relaxation in a fixed cell, 5 runs (18 atoms, 196 k-points, spin-polarised): from 13 s (1 step) to 25 s (4 steps) on 16 vCPUs (AMD EPYC), summing to 92 s.", "r²SCAN single point with band energies, 3 runs (18 atoms, 196 k-points, bands at 29 k-points, spin-polarised): 12 to 14 s each on 16 vCPUs (AMD EPYC), summing to 38 s.", "Together these used 35 vCPU-minutes."]}}